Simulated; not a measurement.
{"formula": "MoPt2", "space_group": "I4/mmm", "property": "orbital make-up of the electronic states", "method": {"name": "r²SCAN, with Löwdin's projections of the states", "program": "our DFT code", "known_error": "In our tests on 61 crystals, our DFT code and VASP agreed within 0.05 eV on a centre and 1 point on a share nine times in ten, but another choice of orbitals often changes a share by 10 to 60% of itself, and typically moves a centre by 0.1 eV, or by 0.3 for an early metal's d and 0.7 for a metal's p."}, "notes": ["Our DFT code projects the states on free atoms' orbitals, made orthogonal by Löwdin's method, and our own script averages over energy, so counts and shares are approximate.", "A shell's centre is the mean energy of the middle 80% of its filled states, over all its element's atoms, and its marks are the means around their 10% and 90% points. Its count includes its share of the bonds, so a formally empty shell has one too.", "Energies are from the Fermi level, and states are counted down to −12 eV, or −17 for Mo 4d. A shell may have gaps between its marks, so its centre is a mean and needn't be a level. Weight in a distant band can pull a mark far out, and the centre too.", "Densities of states are of both spins, and are converged to about 5%, except beside narrow peaks and in dips. Those at the Fermi level are averaged over about 0.1 eV, so beside a steep edge they take in its tail.", "The rest of the states lies in shells that aren't named, such as most elements' outer s, or in no orbital, as between the atoms. Most metals' empty p shells aren't projected on, so their neighbours' counts and shares take in part of that weight.", "These states are calculated without spin–orbit coupling, which would split Pt 5d."], "caution": "The crystal's structure or ground state is in some doubt; see the notes after the results.", "structure": {"cell": {"a": 2.756, "c": 12.017}, "sites": [["Mo", "2a", 0, 0, 0], ["Pt", "4e", 0, 0, 0.3402]], "relaxed_in": "r²SCAN", "starting_structure": "a calculated one from the Alexandria database"}, "values": {"filled_shells": {"Mo 4d": {"electrons_per_atom": 5.1, "centre_eV": -3.23, "lower_mark_eV": -6.3, "upper_mark_eV": -0.6}, "Pt 5d": {"electrons_per_atom": 8.9, "centre_eV": -4.02, "lower_mark_eV": -6.4, "upper_mark_eV": -1.5}}, "states_at_the_fermi_level_per_eV_per_atom": 0.65, "mean_states_per_eV_per_atom_in_ranges_from_the_fermi_level": {"−1.5 to 0 eV": 0.68, "−0.3 to 0 eV": 0.58, "0 to 0.3 eV": 0.73, "0 to 1.5 eV": 0.76}, "shares_at_the_fermi_level_percent": {"Mo 4d": 47, "Pt 5d": 44, "the rest": 9}, "states_at_the_fermi_level_per_eV_per_atom_of_its_element": {"Mo 4d": 0.92, "Pt 5d": 0.43}}, "ground_state": {"method": "r²SCAN", "program": "our DFT code", "energy_above_hull_meV_per_atom": 38, "magnetic_order": "none"}, "notes_on_the_results": {"notes": ["Within 1.5 eV of the Fermi level the density of states, per eV and atom and averaged over about 0.1 eV, is highest (0.98) at the lower end of that range. Within 1.5 eV of the Fermi level it is lowest (0.57) at −0.20 eV.", "The remaining notes are on the crystal's structure and ground state.", "The crystal lies 38 meV per atom above another structure of this formula, one from the Materials Project in space group Immm."]}, "run_times": {"this_property": ["Our DFT code, r²SCAN single point with density of states (3 atoms, 13×13×13 k-mesh, 24×24×24 k-mesh for the density of states): 33 s on 4 vCPUs (Intel Xeon)."]}}